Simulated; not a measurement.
{"material": "amorphous Zn₇₉Ga₂₁ oxide", "nominal_atomic_percent": {"Ga": 9.98, "O": 52.49, "Zn": 37.53}, "how_its_cells_were_made": "The learned potential PET-MAD-S 1.6 cooled 6 melts of about 100 atoms (starting temperature 2700 to 3100 K) at 59 to 68 K/ps, with its pressure corrected to DFT's, to 45% of their starting temperature, and then to 300 K in a few ps. VASP, in r²SCAN+rVV10 without spin, then relaxed each glass's atoms and volume at 0 K. Springs kept the hot anions from pairing. So fast a quench leaves more disorder than a real glass has, and the composition may really crystallise or unmix.", "cell": "Number 5 of 6. One cell's values scatter about the glass's.", "atoms_in_the_cell": {"Ga": 10, "O": 52, "Zn": 37}, "structure": {"method": "A learned potential's quench, last relaxed in r²SCAN+rVV10 by our DFT code.", "cubic_cell_side_angstrom": 10.694, "positions_angstrom": {"Ga": [[10.21, 10.05, 5.08], [1.65, 3.47, 4.19], [5.34, 10.62, 5.64], [4.17, 8.33, 7.48], [5.16, 5.54, 10.56], [2.03, 1.6, 1.31], [7.85, 6.1, 8.82], [7.13, 3.16, 1.84], [5.85, 8.21, 3.39], [8.56, 7.22, 4.52]], "O": [[8.97, 5.11, 10.01], [0.88, 5.36, 1.98], [7.63, 7.89, 3.03], [0.15, 9.73, 9.23], [3.46, 7.08, 6.34], [2.9, 0.39, 0.02], [4.9, 8.85, 1.97], [6.95, 4.51, 8.27], [10.26, 9.79, 3.28], [10.05, 6.38, 4.05], [6.78, 0.18, 6.92], [4.89, 4.23, 5.98], [5.85, 4.05, 0.58], [1.95, 2.26, 5.49], [0.34, 1.49, 0.62], [8.37, 7.99, 8.66], [4.62, 1.25, 4.67], [0.93, 7.54, 6.94], [8.16, 1.85, 2.81], [8.97, 8.67, 5.74], [5.9, 7.93, 7.81], [1.32, 9.97, 5.66], [1.2, 5.83, 9.79], [2.27, 8.0, 3.6], [2.77, 3.05, 10.67], [8.0, 4.83, 2.26], [2.67, 3.02, 2.61], [4.74, 2.19, 8.71], [4.08, 5.27, 9.04], [5.87, 3.47, 3.25], [9.42, 2.2, 8.38], [7.7, 2.87, 5.76], [4.12, 10.16, 6.99], [1.43, 1.01, 8.14], [9.16, 5.76, 7.38], [10.57, 3.31, 3.8], [5.31, 1.34, 1.35], [7.3, 6.06, 5.15], [4.96, 6.56, 3.49], [2.97, 8.57, 8.88], [1.77, 8.28, 0.99], [8.59, 10.25, 0.68], [2.18, 5.17, 4.78], [7.86, 2.29, 0.28], [5.98, 9.06, 5.0], [3.64, 6.11, 0.78], [2.36, 0.37, 2.73], [9.78, 0.98, 5.78], [9.48, 7.59, 0.83], [6.64, 6.67, 10.35], [1.16, 4.13, 7.64], [5.81, 10.16, 9.99]], "Zn": [[5.86, 2.85, 5.13], [9.8, 7.6, 7.28], [10.45, 5.03, 8.71], [0.5, 6.76, 0.68], [4.43, 10.31, 0.92], [1.37, 9.71, 7.65], [8.92, 9.01, 2.14], [8.22, 6.15, 0.89], [1.19, 6.43, 3.6], [6.97, 0.56, 0.43], [2.34, 4.25, 9.19], [4.45, 2.13, 2.91], [2.47, 0.66, 4.67], [8.17, 3.34, 9.43], [6.47, 5.3, 3.55], [6.47, 8.46, 9.6], [3.48, 7.51, 2.12], [0.61, 2.26, 6.87], [1.69, 5.74, 6.64], [2.5, 4.55, 1.33], [10.59, 1.06, 9.45], [5.08, 4.07, 7.83], [2.96, 1.51, 9.02], [2.79, 6.9, 9.75], [7.81, 4.68, 6.39], [4.79, 2.6, 10.64], [9.39, 1.31, 1.48], [4.18, 5.75, 5.1], [7.19, 8.83, 6.68], [2.1, 8.19, 5.47], [1.35, 9.42, 2.56], [1.81, 9.55, 10.28], [9.07, 2.27, 4.42], [8.28, 1.44, 7.02], [5.41, 0.39, 8.35], [9.33, 8.93, 10.09], [9.84, 4.79, 2.89]]}}, "density": {"method": "The volume that VASP's r²SCAN+rVV10 gave after the learned potential's quench.", "known_error": "It was 4% from the measured density (root mean square) in 45 oxide glasses and dense films.", "g_per_cm3": 5.36}, "thermal_conductivity": {"method": "Calculated by the harmonic theory of Allen and Feldman, in r²SCAN+rVV10 without spin, by our plane-wave PAW DFT code. That relaxed the cell's atoms again at its volume, to 0.003 eV/Å, and found its force constants by perturbation theory, at 500 eV and Γ. They were interpolated to 4×4×4 wavevectors, with the long-ranged forces of the Born charges. A mode's diffusivity sums its couplings to the others by the heat flux, and we gave that sum's delta function a Gaussian's standard deviation of 0.96 meV, which is four spacings of the lower half of the modes. The modes have Bose–Einstein statistics, and the structure is frozen at every temperature. Anharmonicity, the long free paths of sound waves, any electrons' heat and a film's interfaces are left out.", "known_error": "It usually reads low, and it failed its check on films. For about 55 bulk oxide glasses at room temperature, it gave a median 0.8 of the measured value, and 0.65 to 1.1 for eight in ten. About a quarter of those were measured as diffusivities, which we multiplied by our own heat capacities. For 19 oxide and nitride films the median was 0.8 too, but that range was 0.5 to 1.6, and it predicted the changes between one laboratory's films no better than assuming none. In–Zn and In–Ga–Zn oxides read 0.45 to 0.75, and no oxide of Hf or Zr could be checked. Other temperatures are nearly unchecked, and the cold values can be much lower still, as Si₃N₄'s was at 100 K.", "at_300_k_w_per_m_k": 0.746, "along_x_y_and_z_at_300_k_w_per_m_k": [0.749, 0.743, 0.746], "by_temperature_w_per_m_k": {"100 K": 0.463, "150 K": 0.582, "200 K": 0.659, "250 K": 0.711, "300 K": 0.746, "400 K": 0.788, "500 K": 0.811, "600 K": 0.824}}, "dielectric_response": {"method": "Perturbation theory in r²SCAN+rVV10 by our DFT code, on a shifted 2×2×2 mesh, with the ions' part from the harmonic modes at Γ. One soft mode can dominate that part in a cell.", "known_error": "These weren't themselves checked against measurements. In 356 oxide cells both constants were a median 2% above those of a method in VASP, whose static constant erred by about 25% against measured oxides. That one was 1.6 to 1.8 times too high for five of nine films with much La or Zr, and only 0.4 to 0.6 of the four highest measured constants, those of Nb₂O₅, SrTa₂O₆, LaLuO₃ and a bismuth borate.", "electronic_dielectric_constant": 4.01, "static_dielectric_constant": 12.4, "mean_born_charges_e": {"Ga": 2.83, "O": -2.02, "Zn": 2.08}}, "run_times": ["r²SCAN+rVV10 relaxation, perturbation theory with a field and Allen–Feldman sums in our DFT code (99 atoms): 562 s on 16 vCPUs (AMD EPYC)."]}